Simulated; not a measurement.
{"material": "Cmcm HfSi₂(010) on Fd-3m YNi₂(100)", "family": "joints between two conductors", "design": {"substrate": "YNi2", "film": "HfSi2", "fit": 1}, "method": "One abrupt interface between two stoichiometric slabs in vacuum, at 0 K, with the film strained to the substrate. Each crystal was relaxed beforehand in r²SCAN+rVV10 in VASP. The learned potential PET-MAD ranked its faces and endings, and with D3 chose the arrangement, and but for a ferromagnet set the film's thinning and inner displacements and each slab's far face, which DFT holds as they are. r²SCAN+rVV10 in our DFT code (PAW, 480 eV, dipole correction) relaxed up to 6 Å on each side of the interface, and the same atoms of each slab alone, for up to three pairs of endings. The values are those of the pair with the highest work of separation less what its two cuts cost in the potential.", "check_against_measurements": {"summary": "The works were compared with published values for 30 pairs. The 6 pairs of solid elements, whose values rest on estimated surface energies, were 0.27 J/m² off (root mean square), but the 24 of a metal on a carbide, nitride or boride, mostly measured as liquid drops and then raised by 28% (the median by which the solid metals' calculated surface energies exceed their liquids' measured surface tensions), were 1.3 J/m² too high on average, and their differences hardly beat predicting none (1.15 against 1.26 J/m²). The work functions of 41 faces, nearly all of elements, were 0.31 eV off, and 0.11 eV too low on average. Works between other compounds, and the distance, are unchecked. About a fifth of the library was added after this comparison: most of its magnets, ordered alloys and semimetals, every crystal of over 24 atoms, and those with Pr, Nd or a noble gas.", "properties": {"work of separation": {"bar": "missed, with an error in a change of 1.18 J/m², against a bar of 0.45 and 1.44 for predicting no change", "least_change_taken_as_resolved": "1.45 J/m²"}, "contact potential": {"bar": "missed, with an error in a change of 0.41 eV, against a bar of 0.30 and 0.82 for predicting no change", "least_change_taken_as_resolved": "0.45 eV"}}}, "known_limit": "Where a line on other endings gives only their values, their warnings weren't printed. Such an ending may have a field, charge in its bands, next to no gap or rearranged atoms, as about half of those in a test of junctions did.", "warnings": ["Nothing tests whether the two crystals would react, or whether this interface could be grown. Other faces, endings or oxygen contents can give very different values."], "substrate": {"formula": "YNi2", "space_group": "Fd-3m", "lattice_lengths_A": [7.101, 7.101, 7.101], "face": "(100)", "cells_in_the_ending": 1, "outer_planes_before_relaxing": "Ni₂, Y at 0.9 Å, Ni₂ at 1.8 Å, Y at 2.7 Å", "bare_work_function_eV": 3.99}, "film": {"formula": "HfSi2", "space_group": "Cmcm", "lattice_lengths_A": [3.649, 14.542, 3.638], "face": "(010)", "cells_in_the_ending": 1, "outer_planes_before_relaxing": "Si, Hf at 0.8 Å, Si₂ at 2.9 Å", "bare_work_function_eV": 4.45}, "fit": "2 cells of HfSi₂(010) on 1 of YNi₂(100), with [10-1] along [011], in 25.2 Å² and 45 atoms; the film is strained by −2.4% and −2.7% in the plane and +2.5% along its normal", "values": {"work_of_separation_J_per_m2": 4.29, "shortest_distance_across_A": 2.24, "contact_potential_eV": 0.46}, "standard_errors": {}, "definitions": {"work_of_separation_J_per_m2": "The energy to part the interface into two relaxed slabs, with the film still strained.", "shortest_distance_across_A": "The shortest distance between an atom of the substrate and one of the film.", "contact_potential_eV": "The film's work function less the substrate's, on the bare faces that join."}, "search": ["the learned potential PET-MAD, with D3's dispersion, relaxed 48 placings of 6 pairs of endings, and has a work of separation of 4.51 J/m² for this one", "YNi₂ ends, before relaxing and in one cell of its face, in Ni₂, Y at 0.9 Å, Ni₂ at 1.8 Å, Y at 2.7 Å", "HfSi₂ ends, before relaxing and in one cell of its face, in Si, Hf at 0.8 Å, Si₂ at 2.9 Å"], "other_endings": ["in the same DFT with HfSi₂ ending in Si₂, Hf at 2.1 Å, Si at 2.9 Å, which ranks 0.14 J/m² behind: contact potential +1.42 eV and work of separation 4.35 J/m²", "in the same DFT with HfSi₂ ending in Hf, Si at 0.8 Å, Si at 2.3 Å, which ranks 1.29 J/m² behind: contact potential +0.75 eV and work of separation 3.20 J/m²"], "bonding": "shortest distance across 2.24 Å (Si–Ni, the film's atom first); contacts within 1.17 times their covalent radii and 0.7 Å of both atoms' shortest: Si–Ni 19.8 per nm² at 2.24–2.63 Å, Si–Y 4.0 per nm² at 2.78 Å, Hf–Ni 7.9 per nm² at 2.86 Å, Hf–Y 4.0 per nm² at 3.27 Å", "structure": {"cell_A": [[5.021, 0.0, 0.0], [0.0, 5.021, 0.0], [0.0, 0.0, 40.32]], "symbols": "Y Ni Ni Y Ni Ni Y Ni Ni Y Ni Ni Y Ni Ni Y Ni Ni Y Ni Ni Si Hf Si Si Hf Si Si Hf Si Si Hf Si Si Hf Si Si Hf Si Si Hf Si Si Hf Si", "substrate_atoms": 21, "positions_from_the_learned_potential_A": [[0.01, 2.5, 7.06], [2.51, 1.23, 8.1], [2.51, 3.78, 8.1], [0.0, 5.01, 8.95], [1.23, 2.51, 9.74], [3.79, 2.51, 9.74], [2.51, 0.0, 10.69], [0.0, 3.76, 11.54], [0.0, 1.26, 11.55], [2.51, 2.51, 12.43], [3.77, -0.0, 13.31], [1.26, -0.0, 13.31], [0.0, 2.51, 14.22], [2.51, 1.25, 15.07], [2.5, 3.77, 15.07], [5.0, 0.0, 15.96], [1.31, 2.51, 16.86], [3.77, 2.51, 16.81], [2.47, 0.01, 17.8], [0.0, 3.76, 18.55], [0.0, 1.26, 18.55], [0.19, 1.25, 33.26], [2.7, 1.25, 32.51], [1.45, 2.51, 30.42], [3.96, 2.51, 30.42], [0.2, 1.25, 28.3], [0.2, 3.76, 27.48], [1.45, 0.0, 25.92], [1.45, 2.51, 25.1], [2.7, 1.26, 22.98], [0.19, 1.27, 22.96], [1.44, 0.0, 20.9], [1.61, 2.51, 19.49], [2.7, 3.76, 33.26], [0.19, 3.76, 32.51], [3.96, 0.0, 30.42], [1.45, 5.02, 30.42], [2.71, 3.76, 28.3], [2.71, 1.25, 27.48], [3.96, 2.51, 25.92], [3.96, 5.02, 25.1], [0.19, 3.76, 22.97], [2.7, 3.76, 22.98], [3.93, 2.51, 20.85], [3.99, 0.0, 20.14]], "relaxed_positions_A": [[0.01, 2.5, 7.06], [2.51, 1.23, 8.1], [2.51, 3.78, 8.1], [0.0, 5.01, 8.95], [1.23, 2.51, 9.74], [3.79, 2.51, 9.74], [2.51, 0.0, 10.69], [0.0, 3.76, 11.54], [0.0, 1.26, 11.55], [2.51, 2.51, 12.43], [3.77, 0.0, 13.31], [1.26, 0.0, 13.31], [0.0, 2.51, 14.23], [2.5, 1.25, 15.07], [2.5, 3.77, 15.08], [5.0, -0.0, 15.96], [1.32, 2.51, 16.86], [3.77, 2.51, 16.82], [2.46, 0.0, 17.82], [-0.01, 3.76, 18.53], [-0.01, 1.26, 18.53], [0.2, 1.25, 33.33], [2.71, 1.25, 32.58], [1.46, 2.51, 30.49], [3.97, 2.51, 30.49], [0.21, 1.25, 28.37], [0.21, 3.76, 27.55], [1.46, 0.0, 25.99], [1.46, 2.51, 25.17], [2.72, 1.26, 23.02], [0.2, 1.26, 23.02], [1.45, 0.0, 20.93], [1.6, 2.51, 19.47], [2.71, 3.76, 33.33], [0.2, 3.76, 32.58], [3.97, 0.0, 30.49], [1.46, 5.02, 30.49], [2.72, 3.77, 28.37], [2.72, 1.25, 27.55], [3.97, 2.51, 25.99], [3.97, 5.02, 25.17], [0.2, 3.76, 23.03], [2.72, 3.76, 23.02], [3.95, 2.51, 20.87], [4.0, 0.0, 20.14]], "largest_force_eV_per_A": 0.013}, "run_times": ["structure search with the learned potential PET-MAD and D3 (45 atoms): 105 s on 16 vCPUs (AMD EPYC).", "r²SCAN+rVV10 relaxation of a slab in our DFT code, 7 runs (21 to 45 atoms): 31 to 117 s each on 16 vCPUs (AMD EPYC).", "r²SCAN+rVV10 single point of a slab in our DFT code, 7 runs (21 to 45 atoms): 20 to 62 s each on 16 vCPUs (AMD EPYC, Intel Xeon)."]}